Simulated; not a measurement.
{"formula": "CaLa2TiO6", "space_group": "P2_1/c", "property": "relaxed structure and formation energy", "method": {"name": "r²SCAN", "program": "dft", "known_error": "On oxides and halides in our tests, it missed measured formation enthalpies by 0.07 eV per atom and volumes by 1% on average. Its competing phases and elements may have used one too. Put on one zero, their energies agreed within 0.13 meV per atom in nine of ten, but about one magnetic run in fifty ended in another state."}, "notes": ["A learned potential took the relaxation's first steps, and DFT finished it. No distortion of lower symmetry was looked for, except any that an order of spins or orbitals brings, so the crystal may be unstable against one.", "The hull is built from a list of measured and predicted phases of these elements, in the same method. Most of those were relaxed by a learned potential and then loosely by DFT, which in a few left the potential's cell as it was.", "In our tests the cohesive energies of 22 transition metals missed by 0.4 eV per atom on average, and a compound carries its elements' errors in proportion.", "A label such as O1 counts that element's sites, in the structure's order.", "In a wide-gap oxide of Ti, V, Nb, Ta, Mo or W, the gap in r²SCAN is typically 0 to 15% below the measured edge of absorption, by our tests."], "values": {"formation_energy_eV_per_atom": -3.58, "energy_above_hull_meV_per_atom": 6, "cohesive_energy_eV_per_atom": 6.75, "band_gap_eV": 3.7, "gap_is_direct": false, "least_direct_gap_eV": 3.78, "density_g_per_cm3": 5.65, "volume_Å3_per_atom": 13.58, "magnetic_order": "none", "dimensions_of_bonding": 3, "is_polar": false, "nearest_neighbours_Å": {"Ti–O": 1.96, "Ca–O": 2.29, "La–O": 2.38}, "neighbours": {"Ca": "6 O (2 at 2.29 and 4 at 2.30 Å) [CaO₆ octahedron, angles 86 to 94°]", "La": "8 O at 2.38 to 2.95 Å [1 more O at 3.41 Å]", "Ti": "6 O (2 at 1.96, 2 at 1.98 and 2 at 1.99 Å) [TiO₆ octahedron]", "O1": "1 Ti at 1.98 Å, 1 Ca at 2.30 Å and 2 La at 2.38 and 2.49 Å", "O2": "1 Ti at 1.96 Å, 1 Ca at 2.29 Å and 3 La (1 at 2.41, 1 at 2.73 and 1 at 2.88 Å)", "O3": "1 Ti at 1.99 Å, 1 Ca at 2.30 Å and 3 La (1 at 2.41, 1 at 2.67 and 1 at 2.95 Å)"}, "shortest_distances_of_other_pairs_Å": {"Ca–La": 3.32, "La–Ti": 3.34, "La–La": 3.98}, "lowest_mixture_of_other_formulas": [{"formula": "La2TiO5", "space_group": "Pnma", "share_of_atoms": 0.8, "formation_energy_eV_per_atom": -3.678, "structure_is_from": "the Materials Project"}, {"formula": "CaO", "space_group": "Fm-3m", "share_of_atoms": 0.2, "formation_energy_eV_per_atom": -3.219, "structure_is_from": "the Materials Project"}], "energy_above_that_mixture_meV_per_atom": 6}, "structure": {"cell": {"a": 5.677, "b": 5.876, "c": 9.906, "beta": 124.73}, "sites": [["Ca", "2a", 0, 0, 0], ["La", "4e", 0.2616, 0.0514, 0.7481], ["Ti", "2d", 0.5, 0, 0.5], ["O", "4e", 0.164, 0.0421, 0.2707], ["O", "4e", 0.2713, 0.6818, 0.0517], ["O", "4e", 0.3837, 0.2202, 0.0619]], "relaxed_in": "r²SCAN", "before_relaxation": {"source": "a calculated one from the Alexandria database", "space_group": "P2_1/c", "cell": {"a": 5.697, "b": 5.928, "c": 9.971, "beta": 124.63}, "sites": [["Ca", "2a", 0, 0, 0], ["La", "4e", 0.2621, 0.0531, 0.7472], ["Ti", "2d", 0.5, 0, 0.5], ["O", "4e", 0.1595, 0.0469, 0.2712], ["O", "4e", 0.271, 0.6804, 0.053], ["O", "4e", 0.389, 0.2198, 0.0659]]}}, "notes_on_the_results": {"notes": ["Through its 6 O, Ca shares faces with 2 La, edges with 4 La, and corners with 2 La and 6 Ti. Through its 8 O, La shares faces with 1 Ca and 1 Ti, edges with 2 Ca, 4 La and 2 Ti, and corners with 1 Ca, 6 La and 1 Ti. Through its 6 O, Ti shares faces with 2 La, edges with 4 La, and corners with 6 Ca and 2 La.", "The formation energy is relative to fcc Ca, double hcp La, ω-Ti (lower in r²SCAN than its usual form) and O₂ molecules.", "Another structure of this formula, one from the Materials Project in space group R-3, lies 26 meV per atom above the crystal.", "The relaxed crystal is itself among the listed phases, one from our own calculations.", "No moments survive from a start with parallel spins.", "The band gap is indirect, from a point near k = (0.06, 0.42, −0.28) to Γ. The least direct gap lies at Γ. Here k is in the reciprocal axes of the conventional cell."]}, "run_times": {"relaxation_and_ground_state": ["The learned potential PET-MAD, first guess at the structure, which DFT may not use (20 atoms): 26 s on 4 vCPUs (AMD EPYC).", "r²SCAN single point (20 atoms, 36 k-points, spin-polarised): 18 s on 4 vCPUs (AMD EPYC).", "r²SCAN single point (20 atoms, 150 k-points): 9 s on 16 vCPUs (AMD EPYC).", "r²SCAN relaxation (20 atoms, 36 k-points, 5 steps): 8 s on 16 vCPUs (AMD EPYC).", "r²SCAN single point with band energies, 2 runs (20 atoms, 36 k-points): 9 s (bands at 45 k-points) and 13 s (bands at 96 k-points) on 16 vCPUs (AMD EPYC).", "r²SCAN single point with band energies (20 atoms, 36 k-points, bands at 15 k-points): 15 s on 4 vCPUs (AMD EPYC).", "Together these used 14 vCPU-minutes."]}}